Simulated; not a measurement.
{"formula": "Ba4CrSn3O12", "space_group": "Im-3m", "property": "relaxed structure and formation energy", "method": {"name": "r²SCAN+U (U = 1 eV on Cr)", "program": "dft", "known_error": "On oxides and halides with a U in our tests, it missed measured formation enthalpies by 0.03 eV per atom and volumes by 1% on average. Its competing phases and elements may have used any of our builds. Put on one zero, their energies agreed within 0.13 meV per atom in nine of ten, but about one magnetic run in fifty ended in another state."}, "notes": ["A learned potential took the relaxation's first steps, and DFT finished it. No distortion of lower symmetry was looked for, except any that an order of spins or orbitals brings, so the crystal may be unstable against one.", "The values with spin–orbit coupling rest on a further run, with no atom moved and the spins started along c. All the others leave it out.", "The hull is built from a list of measured and predicted phases of these elements, in the same method. Most of those were relaxed by a learned potential and then loosely by DFT, which in a few left the potential's cell as it was.", "The energies of the metals with a U, and of O₂, F₂ and Cl₂, each have a shift that is fitted to measured formation enthalpies.", "A label such as O1 counts that element's sites, in the structure's order.", "The formation energy is relative to bcc Ba, Cr's fitted energy, grey Sn and O₂'s fitted energy.", "Our list of phases has no other structure of this formula, so none was compared.", "r²SCAN+U can choose the wrong magnetic order, or give one to a crystal that really has none."], "caution": "Some of these results are doubtful; see the notes after them.", "structure": {"cell": {"a": 8.162}, "sites": [["Ba", "8c", 0.25, 0.25, 0.25], ["Cr", "2a", 0, 0, 0], ["Sn", "6b", 0, 0.5, 0.5], ["O", "12d", 0.25, 0, 0.5], ["O", "12e", 0.2418, 0, 0]], "relaxed_in": "r²SCAN+U (U = 1 eV on Cr)", "before_relaxation": {"source": "a calculated one from the Alexandria database", "space_group": "Im-3m", "cell": {"a": 8.296}, "sites": [["Ba", "8c", 0.25, 0.25, 0.25], ["Cr", "2a", 0, 0, 0], ["Sn", "6b", 0, 0.5, 0.5], ["O", "12d", 0.25, 0, 0.5], ["O", "12e", 0.2449, 0, 0]]}}, "values": {"formation_energy_eV_per_atom": -2.532, "energy_above_hull_meV_per_atom": 47, "band_gap_eV": 0.64, "density_g_per_cm3": 7.02, "volume_Å3_per_atom": 13.59, "magnetic_order": "ferromagnetic", "kind_of_order_is_decided_in_this_method": false, "net_moment_μB_per_formula_unit": 2.0, "formation_energy_with_spin_orbit_eV_per_atom": -2.528, "band_gap_with_spin_orbit_eV": 0.63, "dimensions_of_bonding": 3, "is_polar": false, "nearest_neighbours_Å": {"Cr–O": 1.97, "Sn–O": 2.04, "Ba–O": 2.89}, "neighbours": {"Ba": "12 O at 2.89 Å [BaO₁₂ cuboctahedron]", "Cr": "6 O at 1.97 Å [CrO₆ octahedron]", "Sn": "6 O (4 at 2.04 and 2 at 2.11 Å) [SnO₆ octahedron]", "O1": "2 Sn at 2.04 Å (180° apart) and 4 Ba at 2.89 Å", "O2": "1 Cr at 1.97 Å, 1 Sn at 2.11 Å (Cr–O–Sn 180°) and 4 Ba at 2.89 Å"}, "shortest_distances_of_other_pairs_Å": {"Ba–Cr": 3.53, "Ba–Sn": 3.53}, "lowest_mixture_of_other_formulas": [{"formula": "BaSnO3", "space_group": "Pm-3m", "share_of_atoms": 0.75, "formation_energy_eV_per_atom": -2.552, "structure_is_from": "the Materials Project"}, {"formula": "Ba3Cr2O8", "space_group": "C2", "share_of_atoms": 0.163, "formation_energy_eV_per_atom": -2.686, "structure_is_from": "the Materials Project"}, {"formula": "BaCr2O4", "space_group": "Pmmn", "share_of_atoms": 0.087, "formation_energy_eV_per_atom": -2.611, "structure_is_from": "the Materials Project"}], "energy_above_that_mixture_meV_per_atom": 47}, "notes_on_the_results": {"notes": ["Through its 12 O, Ba shares faces with 6 Ba, 2 Cr and 6 Sn, and corners with 12 Ba. Through its 6 O, Cr shares faces with 8 Ba, and corners with 6 Sn. Through its 6 O, Sn shares faces with 8 Ba, and corners with 2 Cr and 4 Sn (Sn–O–Sn 180°).", "The relaxed crystal is itself among the listed phases, one from Alexandria.", "The magnetic order is undecided, since the lowest states are too close to rank with confidence. The spins lie 7.1 Å or more apart and hardly couple, so they would be paramagnetic at all but the lowest temperatures.", "The gap depends on the order: in r²SCAN+U and on the same k-points, another state, with opposed spins and no net moment, has a gap that is 0.21 eV wider.", "Occupations of the d shells' natural orbitals, out of 1 for each spin, with U = 1 eV on Cr: Cr, majority 0.98 × 2, 0.38 × 3 and minority 0.30 × 2, 0.20, 0.16 × 2.", "The electrons with a U may settle in several states, and this is the lowest that a search found in this cell. The orbitals with a U have less symmetry than the starting structure, and the atoms were free to follow.", "Whether the band gap is direct is left open, since the calculated cell is nearly 4 copies of a smaller one, whose bands it folds together.", "In our tests on oxides of tetravalent or pentavalent Cr, so narrow a gap in r²SCAN with a U was typically a quarter of HSE06's. So it may be several times too narrow, though the only one that we could set against measurement was too wide."]}, "run_times": {"relaxation_and_ground_state": ["The learned potential PET-OMat, first guess at the structure, which DFT may not use (20 atoms): 8 s on 4 vCPUs (Intel Xeon).", "r²SCAN+U single point, 2 runs (20 atoms): 16 s (4×4×4 k-mesh, light settings) and 43 s (32 k-points, spin-polarised) on 4 vCPUs.", "r²SCAN+U search for the lowest filling of the orbitals, 2 runs (20 atoms, 2×2×2 k-mesh, spin-polarised, light settings): 18 s to 6.6 min each on 4 vCPUs.", "r²SCAN+U single point, 7 runs (spin-polarised): from 10 s (20 atoms, 3×3×3 k-mesh, light settings) to 39 s (40 atoms, 32 k-points, light settings) on 4 vCPUs (Intel Xeon), summing to 2.7 min.", "r²SCAN+U single point (20 atoms, 6×6×6 k-mesh, spin-polarised): 17 s on 16 vCPUs (AMD EPYC).", "r²SCAN+U relaxation, 4 runs (20 atoms, spin-polarised): from 23 s (4×4×4 k-mesh, 5 steps) to 60 s (175 k-points, 2 steps) on 4 vCPUs, summing to 3.1 min.", "r²SCAN+U single point (40 atoms, 32 k-points, spin-polarised, light settings): 13 s on 16 vCPUs (AMD EPYC).", "r²SCAN+U relaxation (40 atoms, 108 k-points, spin-polarised, 2 steps): 28 s on 16 vCPUs (AMD EPYC).", "r²SCAN+U single point with band energies (20 atoms, 6×6×6 k-mesh, bands at 66 k-points, spin-polarised): 99 s on 4 vCPUs (Intel Xeon 6975P-C).", "r²SCAN+U single point with band energies, 2 runs (20 atoms, spin-polarised): 12 s (54 k-points, bands at 14 k-points) and 21 s (6×6×6 k-mesh, bands at 12 k-points) on 16 vCPUs (AMD EPYC).", "r²SCAN+U+SOC single point with band energies (20 atoms, 54 k-points, bands at 14 k-points): 68 s on 16 vCPUs (AMD EPYC).", "Together these used 1.7 vCPU-hours."]}}